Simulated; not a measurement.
{"formula": "Rb2SeOF4", "space_group": "Cmcm", "property": "band gap", "method": {"name": "HSE06, without phonons or spin–orbit coupling, but for the values that name the coupling", "program": "dft"}, "notes": ["HSE06's band edges were sought on its k-mesh, at points where the ground state's bands lie at or near their edges, and where its own levels pointed to a narrower gap. So a place that symmetry doesn't fix is usually taken from those bands, and is only rough.", "Coordinates of k are in the reciprocal axes of the conventional cell."], "structure": {"cell": {"a": 6.222, "b": 13.742, "c": 6.782}, "sites": [["Rb", "4c", 0, 0.0468, 0.25], ["Rb", "4c", 0, 0.7393, 0.25], ["Se", "4c", 0, 0.3823, 0.25], ["O", "4c", 0, 0.2651, 0.25], ["F", "16h", 0.23, 0.388, 0.0462]], "relaxed_in": "r²SCAN", "starting_structure": "a guess, made by putting other elements into another crystal's structure, and relaxing or resizing it with learned potentials"}, "values": {"band_gap_eV": 6.81, "gap_type": "indirect", "valence_top_at": "near k = (0.41, 0.11, 0)", "conduction_bottom_at": "near k = (0, 1, 0.33)", "least_direct_gap_eV": 6.87, "least_direct_gap_at": "near k = (0, 1, 0.33)", "band_gap_with_spin_orbit_eV": 6.78}, "ground_state": {"method": "r²SCAN", "program": "dft", "energy_above_hull_meV_per_atom": 0, "band_gap_eV": 5.72, "magnetic_order": "none"}, "notes_on_the_results": {"notes": ["The gap with spin–orbit coupling is HSE06's, less the 0.03 eV that the coupling takes from the gap in r²SCAN on this structure."], "on_the_method": {"known_error": "In our tests on 19 crystals other than halides to which it gave over 6 eV, HSE06 missed the measured gap, mostly an edge of absorption, by 0.65 eV on average, and was usually too narrow."}}, "run_times": {"this_property": ["HSE06 single point with band energies (16 atoms, 3×3×3 k-mesh, bands at 11 k-points): 14 s on 16 vCPUs (AMD EPYC).", "r²SCAN+SOC single point with band energies (16 atoms, 36 k-points, with a search for the band edges over many further k-points): 26 s on 16 vCPUs (Intel Xeon).", "Together these used 11 vCPU-minutes.", "Of these, the runs added for a study of the band edges with spin–orbit coupling (methods run: r²SCAN+SOC) used 6.9 vCPU-minutes.", "A calculation may also rest on runs that weren't added for it."]}}